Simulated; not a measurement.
{"formula": "V12PtSn3", "space_group": "Pmmm", "property": "Bader charges", "method": {"name": "r²SCAN, with Bader's analysis of the density", "program": "our DFT code", "known_error": "In our tests on over 100 crystals, our DFT code's and VASP's mean charges of an element differed by 0.01 e in the median, and by about 0.3 e at most, in perchlorates, where our DFT code's match a calculation with all the electrons."}, "notes": ["Sites are numbered by element in the order of the structure's list, and are given only where an element's atoms differ by 0.05 e or more.", "A Bader charge is not an oxidation state: in a salt it's usually smaller, and in an alloy it also counts how the atoms share the space.", "Our own script averages the atoms' charges, and gives any maximum of the density on a bond between two like atoms of a non-metal or metalloid to those atoms.", "Electrons between the atoms, as in an electride, count as an atom's unless the density has a maximum there.", "The values leave out spin–orbit coupling.", "The remaining notes are on the crystal's structure and ground state.", "r²SCAN can give a metal moments that are too large, or that the real one lacks, and can choose the wrong order."], "caution": "The crystal's structure or ground state is in some doubt; see the notes after the results.", "structure": {"cell": {"a": 4.956, "b": 4.926, "c": 9.867}, "sites": [["V", "2m", 0, 0.2577, 0], ["V", "2n", 0, 0.2496, 0.5], ["V", "2s", 0.5, 0, 0.1176], ["V", "2s", 0.5, 0, 0.3688], ["V", "4x", 0.2536, 0.5, 0.242], ["Pt", "1f", 0.5, 0.5, 0], ["Sn", "1h", 0.5, 0.5, 0.5], ["Sn", "2q", 0, 0, 0.2495]], "relaxed_in": "r²SCAN", "starting_structure": "a calculated one from the Alexandria database"}, "values": {"mean_charges_e": {"V": 0.5, "Pt": -2.26, "Sn": -1.25}, "charges_of_unlike_sites_e": {"V1": 0.57, "V2": 0.43, "V3": 0.58, "V4": 0.42, "V5": 0.5}, "mean_basin_volumes_Å3": {"V": 12.5, "Pt": 23.4, "Sn": 22.4}}, "ground_state": {"method": "r²SCAN", "program": "our DFT code", "energy_above_hull_meV_per_atom": 38, "magnetic_order": "antiferromagnetic"}, "notes_on_the_results": {"notes": ["The remaining notes are on the crystal's structure and ground state.", "In its magnetic order, a distortion shifts atoms by up to 0.01 Å, which is averaged out in the structure that is given."]}, "run_times": {"this_property": ["Our DFT code, r²SCAN single point with Bader charges (32 atoms, 192 k-points, spin-polarised): 6.3 min on 16 vCPUs (AMD EPYC)."]}}